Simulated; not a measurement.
{"formula": "CdV2O2F8", "space_group": "P-1", "property": "spin–orbit splittings at the band edges", "method": {"name": "r²SCAN with spin–orbit coupling", "program": "dft", "known_error": "In our tests on 11 semiconductors with no atom heavier than tellurium, r²SCAN's split-off energies were typically 5% under the measured ones (in Carrier and Wei, arXiv:cond-mat/0403409), while its gaps are usually too narrow, and its spin splittings have had only one test against measurement (Sakano et al., arXiv:1205.3005)."}, "notes": ["The bands, and so the gap, were made self-consistent with spin–orbit coupling, with no atom moved.", "The crystal has an inversion, which with time reversal keeps every level twofold, so no band's spins are split.", "Coordinates of k are in the reciprocal axes of the conventional cell.", "The remaining notes are on the crystal's structure and ground state.", "In our tests on thirteen oxides of pentavalent V, the gap in r²SCAN was from 13% narrower than the measured one to 30% wider, and more often wider."], "caution": "The crystal's structure or ground state is in some doubt; see the notes after the results.", "values": {"r²SCAN_gap_without_the_coupling_eV": 3.64, "r²SCAN_gap_with_the_coupling_eV": 3.64, "valence_top_at": "zone-boundary point k = (0, 0.5, 0)", "conduction_bottom_at": "near k = (0.08, 0.42, −0.08)", "valence_spin_splitting_meV": 0, "valence_spin_splitting_coefficient_α_eV_Å": 0, "conduction_spin_splitting_meV": 0, "conduction_spin_splitting_coefficient_α_eV_Å": 0}, "structure": {"cell": {"a": 5.143, "b": 4.84, "c": 7.086, "alpha": 74.17, "beta": 73.78, "gamma": 87.96}, "sites": [["Cd", "1a", 0, 0, 0], ["V", "2i", 0.3457, 0.3504, 0.2512], ["O", "2i", 0.2833, 0.3735, 0.4731], ["F", "2i", 0.0728, 0.5539, 0.1644], ["F", "2i", 0.1528, 0.0329, 0.2719], ["F", "2i", 0.3526, 0.8575, 0.7725], ["F", "2i", 0.4328, 0.3282, 0.9059]], "relaxed_in": "r²SCAN+rVV10", "starting_structure": "a guess, made by putting other elements into another crystal's structure, and relaxing or resizing it with learned potentials"}, "ground_state": {"method": "r²SCAN+rVV10", "program": "dft", "energy_above_hull_meV_per_atom": 0, "magnetic_order": "none"}, "notes_on_the_results": {"notes": ["Without the coupling, neither edge is a threefold level that lies clear of the other bands, so no split-off energy is given.", "The remaining notes are on the crystal's structure and ground state.", "The crystal's relaxation moved far from the starting structure."]}, "run_times": {"this_property": ["r²SCAN single point (13 atoms, 72 k-points): 15 s on 4 vCPUs (Intel Xeon).", "r²SCAN single point (13 atoms, 280 k-points): 11 s on 16 vCPUs (Intel Xeon).", "r²SCAN single point with band energies (13 atoms, 72 k-points, bands at 215 k-points): 6 s on 16 vCPUs (AMD EPYC).", "r²SCAN single point with band energies (13 atoms, 72 k-points, bands at 53 k-points): 18 s on 4 vCPUs (Intel Xeon).", "r²SCAN+SOC single point with band energies (13 atoms, 72 k-points, with a search for the band edges over many further k-points): 8 s on 16 vCPUs (AMD EPYC).", "Together these used 8.9 vCPU-minutes."]}}